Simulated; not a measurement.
{"formula": "Sr2Zn4Ga3Sn", "space_group": "P-4m2", "property": "surface energy and work function", "of": {"face": "(1 0 0)", "terminations": ["SrZn2GaSn, with SrZn2Ga2 at 2.19 Å beneath it as cut", "SrZn2Ga2, with SrZn2GaSn at 2.19 Å beneath it as cut"]}, "method": {"name": "r²SCAN on a slab", "program": "dft", "known_error": "In our r²SCAN tests, work functions were 0.2 eV too low on average and up to 0.7 (37 faces of 16 crystals), and five elements' mean surface energies within 21% of measurement; compounds' are untested."}, "notes": ["The surface stress is rough: in our test on one face of a metal, it went from 0.8 to 1.9 N/m with the mesh and the thickness.", "The cut breaks 12.5 Sr–Zn (3.34 to 3.43 Å), 10.4 Sr–Ga (3.35 to 3.60 Å), 6.2 Zn–Ga (2.59 to 2.72 Å), 4.2 Ga–Sn (3.10 Å), 4.2 Zn–Zn (3.10 Å), 2.1 Sr–Sn (3.60 Å) and 2.1 Zn–Sn (2.72 Å) bonds per nm², for the two new faces together.", "The slab's two sides differ, so its energy and stress are their means, and any pair of numbers is in the order of the terminations.", "The slab is bare and stoichiometric. A learned potential (PET-OMat) chose its cut and starting positions, from which r²SCAN relaxed it, with its middle held. A reconstruction may have been missed, and no other thickness was tried.", "The values leave out spin–orbit coupling."], "values": {"mean_surface_energy_J_per_m2": 0.85, "work_function_eV": [3.81, 3.75], "mean_tensile_surface_stress_averaged_over_directions_N_per_m": 1.4, "outer_atoms_move_out_from_slab_middle_A": [{"Sr": 0.01, "Zn": {"least": -0.13, "greatest": -0.01}, "Ga": 0.04, "Sn": 0.21}, {"Sr": 0.0, "Zn": {"least": -0.08, "greatest": 0.14}, "Ga": 0.09}]}, "structure": {"cell": {"a": 4.387, "c": 10.981}, "sites": [["Sr", "2g", 0, 0.5, 0.2406], ["Zn", "1a", 0, 0, 0], ["Zn", "1b", 0.5, 0.5, 0], ["Zn", "2g", 0, 0.5, 0.6461], ["Ga", "1c", 0.5, 0.5, 0.5], ["Ga", "2g", 0, 0.5, 0.8739], ["Sn", "1d", 0, 0, 0.5]], "relaxed_in": "r²SCAN", "starting_structure": "a calculated one from the Alexandria database", "slab": {"atoms": 30, "thickness_A": 13.2, "surface_cell": {"a": 4.39, "b": 10.98, "gamma": 90.0}}}, "ground_state": {"method": "r²SCAN", "program": "dft", "energy_above_hull_meV_per_atom": 44, "magnetic_order": "none"}, "run_times": {"this_property": ["The learned potential PET-OMat, first guess at the structure, which DFT may not use (10 atoms): 9 s on 4 vCPUs (Intel Xeon).", "The learned potential PET-OMat, screening and relaxations of candidate slabs, 3 runs (at most 112 atoms): from 30 s (1 face) to 5.2 min (13 faces) on 16 vCPUs, summing to 6.4 min.", "r²SCAN relaxation in a fixed cell, 4 runs (cell with vacuum): from 22 s (20 atoms, 36 k-points, 4 steps) to 45 s (30 atoms, 36 k-points, 5 steps) on 16 vCPUs, summing to 2.2 min.", "r²SCAN single point, 7 runs: from 9 s (10 atoms, 1,014 k-points) to 2.0 min (30 atoms, 65 k-points, cell with vacuum) on 16 vCPUs, summing to 5.8 min.", "r²SCAN single point (10 atoms, 169 k-points, cell with vacuum): 1.9 min on 4 vCPUs (Intel Xeon).", "Together these used 4.0 vCPU-hours.", "These runs were for 4 cuts of its faces together."]}}